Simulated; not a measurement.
{"material": "amorphous SiO₂/largely crystalline HfO₂ with an oxide layer of 50% Ga and 50% Sc", "family": "dipole layers between amorphous silica and largely crystalline hafnia", "design": {"dopant": "Ga", "codopant": "Sc", "share": 50}, "added_cations_1e14_per_cm2": {"Ga": 3.63, "Sc": 3.63}, "method": "Learned potentials made this structure. NEP89 quenched the two films, and PET-MAD relaxed them, and then, with every mass set to 25 u, melted the middle of the stack at 5000 K, held it at 3200 K for 4.5 ps, cooled it to 1400 K in 9 ps and then to 100 K, and relaxed it. r²SCAN at 500 eV (PAW, Γ point, dipole correction) then relaxed it for up to 12 steps, towards 0.12 eV/Å. Atoms tagged 0 stayed where the potentials put them, and those tagged 2 moved as one body. The undoped stacks' and crystalline oxides' values were calculated beforehand in the DFT code, with the same PAW files. A threshold shift is the vacuum step of a blank, which is the same stack with a layer of HfO₂, less this stack's.", "check_against_measurements": "This method missed its check: for six elements, differences between mean shifts were 0.32 V off, where 0.25 was allowed and predicting no change gives 0.44. That supports a large change's direction, and not its size. The other quantities are unchecked. No measured shift was compared for Ga. Measured with Sc alone, in other stacks: −0.05 V for a whole film of its oxide, with fixed charge taken out (Adachi et al., ECS Transactions 11(4), 157, 2007).", "limits": "There is no silicon channel, gate metal or fixed charge, and the layer was put at the interface by hand. The potentials have no explicit long-range electrostatics. PET-MAD's energies favour large dipoles more than r²SCAN's do, so it probably exaggerates differences between layers. The slab's free faces can set its gap. The melt's height is fixed by an assumed volume for each oxide, which the added thickness mostly repeats.", "note": "This is one small glass. Its step scatters from glass to glass by 0.6 to 1.2 V, depending on the layer, so only the mean of many is a prediction. A state's shares are as the DFT code divides it among the atoms, and another division would give other shares.", "zero_of_the_shifts": "The blank only adds HfO₂ to HfO₂, which should shift nothing, yet its vacuum step lies 0.26 ± 0.05 V from that of the stack with no layer, for an unknown cause. So the zero of these shifts is unsure by about that much, and those from the blank were mostly more negative than the measured ones. This layer's mean shift is negative from the blank and positive from the stack with no layer, so the calculation doesn't show which way it moves a threshold.", "threshold_shift_of_all_cells_V": {"mean": -0.052, "standard_error": 0.061, "cells": 126, "mean_from_the_stack_with_no_layer": 0.207}, "r2SCAN": {"vacuum_step_hafnia_less_silica_eV": -1.731, "slab_gap_eV": 4.451, "highest_filled_state_shares": {"O": 0.95, "Si": 0.04, "Hf": 0.0, "Sc": 0.01, "Ga": 0.01}, "lowest_empty_state_shares": {"O": 0.4, "Si": 0.0, "Hf": 0.6, "Sc": 0.0, "Ga": 0.0}, "threshold_shift_V": 0.465, "largest_force_left_eV_per_angstrom": 0.092, "dopants": {"Ga": {"effective_coordination_number": 4.03, "oxygen_bond_angstrom": 1.853, "share_of_its_oxygens_on_Si": 0.79, "share_of_its_oxygens_on_Hf": 0.14}, "Sc": {"effective_coordination_number": 4.72, "oxygen_bond_angstrom": 2.059, "share_of_its_oxygens_on_Si": 0.72, "share_of_its_oxygens_on_Hf": 0.33}}, "Si_O_Si_bridges": 37, "oxygens_on_one_Si": 23, "O_O_bonds": 0}, "structure_from_the_learned_potentials": {"cell_angstrom": [10.5, 10.5, 28.0], "elements": "O O Si O O O O O O Si Si O Si Si Si O O O Si O O O Si O O O Si Si O O Si O O O Si O Si O O Si O O O O O Si O Si O Si Si O O Si Si Si O O O O O Si O O O O Si Si O O O O Hf O O Hf Hf O O Hf O O O Hf O O O O O O O O O Hf O O O Hf Hf O O Hf O Hf O O Hf O Hf O Hf O O O Hf O Hf Hf O O O O O Hf Hf O Hf Hf Hf Hf O O O O O O Hf O O O O Hf O O Sc O Ga O O O O Sc Ga Ga Sc O O O Sc O O Ga O O", "tags": "01111011100000101111101111100001011011100010001001100011011011101101010121122121111122211211222211222111122221212111122222112112111111221122222211111111111111111111", "positions_angstrom": [[4.499, 5.243, 7.938], [1.757, 2.968, 9.865], [5.668, 6.342, 11.502], [6.141, 4.956, 12.359], [5.123, 10.287, 11.794], [5.368, 9.921, 7.768], [4.56, 5.822, 10.44], [9.6, 10.466, 9.778], [9.283, 5.502, 10.899], [0.792, 3.009, 8.589], [7.914, 2.068, 6.314], [8.447, 5.785, 8.448], [2.76, 0.124, 5.574], [0.438, 2.083, 5.804], [8.406, 6.457, 9.927], [2.792, 8.955, 5.16], [0.601, 4.596, 12.589], [7.362, 9.779, 11.019], [9.557, 4.892, 12.38], [9.077, 7.94, 9.896], [9.566, 9.279, 12.202], [0.823, 3.657, 5.419], [3.664, 10.147, 11.127], [5.782, 1.034, 9.731], [8.881, 5.719, 13.583], [7.918, 1.71, 10.687], [3.029, 2.742, 10.816], [3.788, 9.513, 7.961], [1.086, 4.467, 7.87], [6.609, 2.054, 5.309], [2.963, 7.455, 5.991], [4.851, 4.443, 15.34], [4.731, 3.863, 5.684], [6.042, 2.091, 12.086], [4.962, 4.634, 9.399], [4.02, 1.155, 5.155], [3.518, 5.393, 15.436], [2.302, 1.594, 16.412], [2.767, 9.413, 12.301], [8.201, 5.135, 6.991], [9.337, 1.757, 5.561], [6.716, 5.608, 6.422], [10.482, 1.463, 11.631], [8.079, 3.522, 7.018], [2.84, 0.066, 7.193], [6.01, 0.874, 8.184], [6.522, 4.2, 9.621], [5.057, 2.26, 5.842], [9.622, 5.495, 6.22], [9.51, 1.504, 10.352], [6.445, 0.658, 11.178], [3.342, 8.028, 7.468], [1.396, 0.926, 5.114], [5.08, 5.308, 6.409], [3.478, 0.714, 15.729], [9.003, 9.866, 13.647], [7.493, 1.018, 7.505], [2.922, 1.136, 11.156], [8.295, 8.732, 14.592], [1.676, 6.366, 6.008], [3.404, 6.744, 14.611], [7.006, 8.011, 15.273], [9.853, 2.71, 9.324], [4.261, 6.503, 5.611], [3.536, 9.583, 9.603], [6.975, 6.761, 10.628], [0.707, 5.04, 6.358], [8.872, 9.326, 10.682], [0.707, 1.94, 7.386], [4.196, 3.289, 9.878], [5.08, 1.998, 7.455], [10.417, 10.31, 14.311], [9.079, 4.771, 21.347], [9.074, 2.339, 18.955], [0.161, 10.467, 17.152], [3.828, 2.184, 22.453], [7.328, 2.185, 22.455], [6.879, 3.41, 14.427], [5.577, 6.133, 22.828], [1.939, 9.06, 17.41], [2.104, 10.327, 19.022], [5.551, 10.348, 19.232], [9.16, 10.284, 19.249], [9.095, 9.111, 17.606], [0.324, 8.907, 21.071], [9.08, 3.329, 22.877], [3.827, 8.907, 21.068], [7.311, 2.599, 17.165], [7.418, 7.889, 16.904], [3.831, 6.185, 20.869], [8.621, 3.498, 12.347], [3.904, 3.119, 17.552], [7.322, 8.906, 21.07], [9.072, 10.019, 21.354], [7.325, 6.187, 20.869], [9.073, 0.885, 22.827], [3.35, 5.618, 17.064], [0.288, 6.427, 18.717], [5.575, 10.023, 21.357], [7.332, 3.656, 21.061], [2.076, 3.326, 22.871], [0.369, 1.233, 18.818], [5.546, 5.104, 19.021], [5.758, 3.844, 17.368], [9.037, 5.033, 19.184], [0.328, 6.187, 20.868], [5.58, 4.773, 21.346], [5.576, 0.888, 22.834], [0.324, 7.43, 22.458], [9.452, 2.788, 15.314], [3.826, 7.431, 22.457], [2.777, 9.754, 15.419], [9.072, 8.575, 22.882], [5.693, 7.616, 18.859], [9.076, 3.739, 17.394], [1.985, 7.612, 18.961], [7.346, 6.385, 18.711], [0.326, 2.184, 22.451], [2.075, 6.131, 22.824], [3.83, 3.655, 21.059], [2.076, 0.884, 22.824], [0.324, 0.936, 20.868], [9.007, 7.595, 18.942], [7.333, 1.258, 18.776], [7.322, 7.431, 22.458], [0.277, 7.93, 17.15], [2.001, 3.811, 17.531], [2.075, 10.018, 21.352], [5.626, 9.2, 17.518], [3.782, 6.648, 18.772], [0.256, 5.086, 17.245], [2.268, 4.329, 15.179], [5.678, 2.414, 19.038], [7.426, 10.341, 17.327], [3.833, 0.936, 20.87], [2.075, 8.574, 22.88], [3.888, 1.455, 18.81], [2.054, 2.395, 19.112], [7.323, 0.937, 20.871], [0.328, 3.656, 21.057], [5.573, 8.578, 22.886], [2.079, 4.77, 21.346], [9.076, 6.133, 22.826], [5.578, 3.331, 22.872], [0.433, 1.408, 15.556], [2.07, 5.075, 19.193], [7.185, 5.183, 13.956], [0.328, 2.623, 17.304], [5.658, 8.936, 15.334], [4.427, 0.41, 17.071], [3.799, 8.265, 17.429], [5.019, 2.973, 13.652], [7.08, 3.399, 11.167], [8.331, 2.41, 13.93], [4.077, 8.404, 13.829], [3.215, 3.432, 12.32], [4.336, 1.419, 14.581], [8.04, 0.656, 13.529], [1.16, 0.326, 12.652], [6.526, 6.597, 14.792], [7.443, 5.127, 17.14], [1.755, 3.622, 13.522], [1.458, 1.857, 13.869], [5.115, 7.483, 12.456]]}, "structure_after_r2SCAN": {"cell_angstrom": [10.5, 10.5, 28.0], "elements": "O O Si O O O O O O Si Si O Si Si Si O O O Si O O O Si O O O Si Si O O Si O O O Si O Si O O Si O O O O O Si O Si O Si Si O O Si Si Si O O O O O Si O O O O Si Si O O O O Hf O O Hf Hf O O Hf O O O Hf O O O O O O O O O Hf O O O Hf Hf O O Hf O Hf O O Hf O Hf O Hf O O O Hf O Hf Hf O O O O O Hf Hf O Hf Hf Hf Hf O O O O O O Hf O O O O Hf O O Sc O Ga O O O O Sc Ga Ga Sc O O O Sc O O Ga O O", "tags": "01111011100000101111101111100001011011100010001001100011011011101101010121122121111122211211222211222111122221212111122222112112111111221122222211111111111111111111", "positions_angstrom": [[4.499, 5.243, 7.938], [1.748, 2.964, 9.865], [5.682, 6.352, 11.442], [6.183, 4.976, 12.296], [5.162, 10.311, 11.799], [5.368, 9.921, 7.768], [4.554, 5.784, 10.431], [9.603, 10.511, 9.668], [9.302, 5.605, 10.885], [0.792, 3.009, 8.589], [7.914, 2.068, 6.314], [8.447, 5.785, 8.448], [2.76, 0.124, 5.574], [0.438, 2.083, 5.804], [8.411, 6.505, 9.884], [2.792, 8.955, 5.16], [0.621, 4.632, 12.491], [7.383, 9.799, 10.948], [9.575, 4.934, 12.331], [9.068, 7.985, 9.77], [9.614, 9.291, 12.062], [0.823, 3.657, 5.419], [3.721, 10.168, 11.089], [5.768, 1.036, 9.726], [8.915, 5.716, 13.569], [7.924, 1.721, 10.623], [3.059, 2.745, 10.752], [3.788, 9.513, 7.961], [1.086, 4.467, 7.87], [6.609, 2.054, 5.309], [2.963, 7.455, 5.991], [4.886, 4.556, 15.122], [4.731, 3.863, 5.684], [6.078, 2.133, 12.023], [4.968, 4.625, 9.37], [4.02, 1.155, 5.155], [3.533, 5.467, 15.239], [2.359, 1.565, 16.293], [2.795, 9.426, 12.223], [8.201, 5.135, 6.991], [9.337, 1.757, 5.561], [6.716, 5.608, 6.422], [10.479, 1.472, 11.564], [8.079, 3.522, 7.018], [2.84, 0.066, 7.193], [6.01, 0.874, 8.184], [6.53, 4.207, 9.556], [5.057, 2.26, 5.842], [9.622, 5.495, 6.22], [9.512, 1.527, 10.289], [6.479, 0.681, 11.153], [3.342, 8.028, 7.468], [1.396, 0.926, 5.114], [5.08, 5.308, 6.409], [3.535, 0.75, 15.535], [9.05, 9.901, 13.489], [7.493, 1.018, 7.505], [2.968, 1.148, 11.105], [8.358, 8.758, 14.424], [1.676, 6.366, 6.008], [3.365, 6.812, 14.429], [7.043, 8.066, 15.077], [9.84, 2.762, 9.298], [4.261, 6.503, 5.611], [3.55, 9.575, 9.592], [6.97, 6.793, 10.554], [0.707, 5.04, 6.358], [8.885, 9.362, 10.563], [0.707, 1.94, 7.386], [4.21, 3.262, 9.791], [5.08, 1.998, 7.455], [10.45, 10.356, 14.163], [9.157, 4.857, 21.108], [9.158, 2.407, 18.736], [0.229, 10.526, 16.947], [3.905, 2.271, 22.213], [7.405, 2.272, 22.215], [6.9, 3.421, 14.365], [5.654, 6.22, 22.588], [2.011, 9.134, 17.193], [2.185, 10.402, 18.808], [5.634, 10.429, 19.004], [9.232, 10.353, 19.014], [9.164, 9.171, 17.375], [0.401, 8.994, 20.832], [9.158, 3.415, 22.637], [3.905, 8.993, 20.829], [7.398, 2.657, 16.96], [7.467, 7.939, 16.7], [3.909, 6.272, 20.63], [8.638, 3.541, 12.25], [3.978, 3.179, 17.296], [7.399, 8.992, 20.83], [9.15, 10.106, 21.115], [7.403, 6.273, 20.63], [9.15, 0.972, 22.588], [3.403, 5.692, 16.862], [0.362, 6.512, 18.477], [5.653, 10.11, 21.118], [7.409, 3.743, 20.822], [2.154, 3.413, 22.631], [0.455, 1.31, 18.59], [5.622, 5.176, 18.77], [5.838, 3.898, 17.127], [9.105, 5.112, 18.948], [0.405, 6.274, 20.628], [5.658, 4.86, 21.106], [5.654, 0.975, 22.594], [0.402, 7.516, 22.218], [9.505, 2.817, 15.131], [3.903, 7.518, 22.218], [2.848, 9.792, 15.2], [9.149, 8.661, 22.642], [5.771, 7.691, 18.66], [9.156, 3.802, 17.181], [2.058, 7.698, 18.733], [7.414, 6.451, 18.469], [0.403, 2.27, 22.212], [2.153, 6.218, 22.584], [3.907, 3.742, 20.82], [2.153, 0.971, 22.585], [0.401, 1.023, 20.629], [9.075, 7.666, 18.707], [7.41, 1.324, 18.54], [7.4, 7.517, 22.219], [0.356, 8.0, 16.928], [2.081, 3.891, 17.335], [2.153, 10.105, 21.113], [5.699, 9.262, 17.313], [3.86, 6.732, 18.547], [0.33, 5.162, 17.028], [2.311, 4.36, 15.034], [5.747, 2.486, 18.794], [7.503, 10.402, 17.096], [3.911, 1.023, 20.631], [2.153, 8.66, 22.641], [3.953, 1.527, 18.564], [2.135, 2.481, 18.907], [7.4, 1.023, 20.632], [0.405, 3.743, 20.818], [5.65, 8.664, 22.647], [2.157, 4.857, 21.106], [9.154, 6.22, 22.586], [5.656, 3.417, 22.633], [0.492, 1.459, 15.384], [2.146, 5.166, 18.975], [7.209, 5.197, 13.913], [0.413, 2.708, 17.092], [5.721, 9.018, 15.135], [4.518, 0.456, 16.847], [3.878, 8.33, 17.211], [5.042, 3.07, 13.51], [7.114, 3.425, 11.08], [8.332, 2.422, 13.802], [4.1, 8.474, 13.695], [3.253, 3.48, 12.222], [4.356, 1.497, 14.399], [8.058, 0.671, 13.369], [1.209, 0.336, 12.526], [6.519, 6.668, 14.613], [7.516, 5.19, 16.893], [1.776, 3.648, 13.391], [1.54, 1.876, 13.73], [5.138, 7.526, 12.348]]}, "run_times": ["melt and quench of 2 cells with the learned potential PET-MAD, 64 runs (164 atoms): 2,582 to 6,351 s each on 4 vCPUs (AMD EPYC, Intel Xeon).", "r²SCAN relaxation, 127 runs (164 atoms): 113 to 1,102 s each on 16 vCPUs (AMD EPYC, Intel Xeon).", "HSE06 single point, 4 runs (164 atoms): 692 to 893 s each on 16 vCPUs (AMD EPYC, Intel Xeon)."]}